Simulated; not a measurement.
{"formula": "Li2Pt3B", "space_group": "P4_332", "property": "relaxed structure and formation energy", "method": {"name": "r²SCAN", "program": "our DFT code", "known_error": "On alloys and other crystals with few anions or none in our tests, it missed measured formation enthalpies by 0.05 eV per atom and volumes by 1.5% on average. Its competing phases and elements may have used one too. Put on one zero, their energies agreed within 0.13 meV per atom in nine of ten, but about one magnetic run in fifty ended in another state."}, "notes": ["A learned potential took the relaxation's first steps, and DFT finished it. No distortion of lower symmetry was looked for, except any that an order of spins or orbitals brings, so the crystal may be unstable against one.", "The values with spin–orbit coupling rest on a further run, with no atom moved. All the others leave it out. In our tests on six compounds, our DFT code and VASP differed by 0.01 eV per atom on average in the coupling's effect on the formation energy.", "The hull is built from a list of measured and predicted phases of these elements, in the same method. Most of those were relaxed by a learned potential and then loosely by DFT, which in a few left the potential's cell as it was.", "In our tests the cohesive energies of 22 transition metals missed by 0.4 eV per atom on average, and a compound carries its elements' errors in proportion.", "The states at the Fermi level are averaged over about 0.1 eV.", "The formation energy is relative to bcc Li, fcc Pt and α-rhombohedral B.", "Our list of phases has no other structure of this formula, so none was compared."], "structure": {"cell": {"a": 6.788}, "sites": [["Li", "8c", 0.4466, 0.4466, 0.4466], ["Pt", "12d", 0.125, 0.688, 0.562], ["B", "4a", 0.125, 0.125, 0.125]], "relaxed_in": "r²SCAN", "before_relaxation": {"source": "a measured one from the Crystallography Open Database", "space_group": "P4_332", "cell": {"a": 6.755}, "sites": [["Li", "8c", 0.457, 0.457, 0.457], ["Pt", "12d", 0.125, 0.6921, 0.5579], ["B", "4a", 0.125, 0.125, 0.125]]}}, "values": {"formation_energy_eV_per_atom": -0.605, "energy_above_hull_meV_per_atom": 0, "cohesive_energy_eV_per_atom": 5.0, "band_gap_eV": 0.0, "states_at_fermi_level_per_eV_per_atom": 0.3, "unenhanced_sommerfeld_coefficient_mJ_per_K2_per_mol_of_atoms": 0.7, "density_g_per_cm3": 12.95, "volume_Å3_per_atom": 13.03, "magnetic_order": "none", "formation_energy_with_spin_orbit_eV_per_atom": -0.576, "band_gap_with_spin_orbit_eV": 0.0, "states_at_fermi_level_with_spin_orbit_per_eV_per_atom": 0.35, "dimensions_of_bonding": 3, "is_polar": false, "nearest_neighbours_Å": {"Pt–B": 2.16, "Li–Li": 2.59}, "neighbours": {"Li": "3 Li at 2.59 Å and 9 Pt (3 at 2.76, 3 at 2.81 and 3 at 2.84 Å)", "Pt": "2 B at 2.16 Å (148° apart), 4 Pt at 2.75 Å and 6 Li (2 at 2.76, 2 at 2.81 and 2 at 2.84 Å)", "B": "6 Pt at 2.16 Å"}, "lowest_mixture_of_other_formulas": [{"formula": "LiPt3B", "space_group": "P-62m", "share_of_atoms": 0.417, "formation_energy_eV_per_atom": -0.553, "structure_is_from": "the Materials Project"}, {"formula": "Li2Pt2B", "space_group": "P4/mbm", "share_of_atoms": 0.417, "formation_energy_eV_per_atom": -0.635, "structure_is_from": "OQMD"}, {"formula": "LiPt", "space_group": "P-6m2", "share_of_atoms": 0.167, "formation_energy_eV_per_atom": -0.641, "structure_is_from": "the Materials Project"}], "energy_above_that_mixture_meV_per_atom": -3}, "measured": ["Measured at an unlisted temperature: a = 6.755 Å (Eibenstein and Jung, Journal of Solid State Chemistry, 1997; COD 1511225). The relaxed volume is 1.5% larger. In the measured cell, the relaxed fractional coordinates put every atom within 0.13 Å of its measured place.", "The measured Debye temperature is 240 K, from the heat capacity (Takeya et al., Materials Science Forum, 2007).", "The measured superconducting critical temperature is 2.68 K, by ac susceptibility, on a powder (Nishiyama et al., arXiv:cond-mat/0702130, 2007).", "The measured Sommerfeld coefficient is 7 mJ/K² per mole of formula units, from the specific heat (quoted by Smidman et al., arXiv:1609.05953, 2016).", "Another published value of the Sommerfeld coefficient is 9.6 mJ/K² per mole of formula units, from the heat capacity (Takeya et al., Materials Science Forum, 2007).", "Measured: Sommerfeld coefficient 1.6 mJ/(K²·mol of atoms) (normal state in field above Hc2).", "Measured: Sommerfeld coefficient 1.6 mJ/(K²·mol of atoms) (normal state in magnetic field, specific heat).", "Measured: Sommerfeld coefficient 1.17 mJ/(K²·mol of atoms) (cubic, fit above Tc, heat capacity).", "Measured: band gap 0 eV (a metal, no gap).", "Measured: volume 12.84 Å³/atom (diffraction)."], "notes_on_the_results": {"notes": ["The relaxed crystal is itself among the listed phases, one from the Materials Project, and the Materials Project or the COD lists a sample in its space group.", "No lower state came from starting with parallel spins."]}, "run_times": {"relaxation_and_ground_state": ["Our DFT code, r²SCAN single point, 4 runs (24 atoms): from 15 s (108 k-points, light settings) to 30 s (108 k-points, spin-polarised, light settings) on 4 vCPUs (AMD EPYC), summing to 93 s.", "Our DFT code, r²SCAN single point (24 atoms, 500 k-points): 12 s on 16 vCPUs (AMD EPYC).", "Our DFT code, r²SCAN relaxation (24 atoms, 128 k-points, 4 steps): 10 s on 16 vCPUs (AMD EPYC).", "Our DFT code, r²SCAN single point with band energies (24 atoms, 128 k-points, bands at 48 k-points): 18 s on 16 vCPUs (AMD EPYC).", "Our DFT code, r²SCAN single point with density of states (24 atoms, 54 k-points, 432-point k-mesh for the density of states): 10 s on 16 vCPUs (AMD EPYC).", "Our DFT code, r²SCAN+SOC single point with density of states (24 atoms, 54 k-points, 432-point k-mesh for the density of states): 34 s on 16 vCPUs (AMD EPYC).", "Together these used 29 vCPU-minutes."]}}